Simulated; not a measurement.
{"formula": "Fr2KYbF6", "space_group": "Fm-3m", "property": "effective masses", "method": {"name": "r²SCAN without spin–orbit coupling or phonons, as the bare bands' conductivity masses, averaged over each edge's carriers at 300 K", "program": "The DFT code and BoltzTraP2 26.3.1"}, "notes": ["The distance to the next band is the least at one k-point, among the states within 0.1 eV of the edge.", "The masses are averaged over magnetic domains.", "A density-of-states mass is that of one band with both spins which would hold as many carriers.", "Spin–orbit coupling on its heavy atoms can change the masses markedly.", "The moments are held in their order, which a real crystal may have lost at 300 K. Another order, even of nearly the same energy, can halve or double a heavy mass.", "Values are capped at 50 mₑ. A heavier mass is only rough, and the interpolation's noise can make it far too light.", "The remaining notes are on the crystal's structure and ground state.", "Nearly all the compounds of Fr from which the hull is built are copies of like elements' compounds, so a missing competing phase is likelier than usual.", "r²SCAN binds trivalent Yb too weakly, by about 0.6 eV for each Yb atom beyond its usual error, and divalent YbCl₂ by 0.4, in our tests against measurement. It also puts Yb's filled 4f levels too high, which narrows the gap of a compound of divalent Yb or closes it.", "Beside the open 4f shell of trivalent Ce, Eu or Yb, the gap in r²SCAN usually opens at the 4f levels, and was 4 to 8 times too narrow in our tests on five oxides.", "With spin–orbit coupling a gap in r²SCAN is usually too narrow, so it needn't be nearer the real one than the gap without.", "r²SCAN can choose the wrong magnetic order, or give one to a crystal that really has none."], "caution": "Some of these results are doubtful; see the notes after them.", "values": {"electron_mass_mₑ": "over 50", "electron_density_of_states_mass_mₑ": 23, "effective_density_of_conduction_states_at_300_K_per_cm3": 2.8e+21, "conduction_bottom_at": "L", "distance_to_the_next_conduction_band_of_its_spin_eV": 3.73, "distance_to_the_conduction_bottom_of_the_other_spin_eV": 3.74, "hole_mass_mₑ": "over 50", "hole_density_of_states_mass_mₑ": 41, "effective_density_of_valence_states_at_300_K_per_cm3": 6.6e+21, "valence_top_at": "Γ", "distance_to_the_next_valence_band_of_its_spin_eV": 0.0, "distance_to_the_valence_top_of_the_other_spin_eV": 0.96}, "structure": {"cell": {"a": 9.452}, "sites": [["Fr", "8c", 0.25, 0.25, 0.25], ["K", "4a", 0, 0, 0], ["Yb", "4b", 0.5, 0.5, 0.5], ["F", "24e", 0.2735, 0, 0]], "relaxed_in": "r²SCAN", "starting_structure": "a guess, made by putting other elements into another crystal's structure, with its cell estimated from like compounds, by learned potentials and a fit to DFT's volumes"}, "ground_state": {"method": "r²SCAN", "program": "dft", "energy_above_hull_meV_per_atom": 0, "magnetic_order": "ferromagnetic", "kind_of_order_is_decided_in_this_method": false}, "notes_on_the_results": {"notes": ["Electrons, whose edge lies at L: 740 mₑ in all directions. Their density-of-states mass, that of one band with both spins which would hold as many carriers as all their valleys do, is 23.1 mₑ. At the edge's own wavevector, the next band of its spin lies 5.87 eV higher. Among the states within 0.1 eV of the edge, that vertical distance falls to about 3.73 eV. The other spin's edge lies about 3.74 eV higher.", "Holes, whose edge lies at Γ: 890 mₑ in all directions. Their density-of-states mass, that of one band with both spins which would hold as many carriers as all their valleys do, is 41.2 mₑ. Two bands of one spin meet at the edge, to within 5 meV. The other spin's edge lies about 0.96 eV lower.", "The gap of these bands, 1.21 eV, is well under HSE06's, 6.77, so their edges may be other states than the real ones, or have other shapes.", "The remaining notes are on the crystal's structure and ground state.", "The magnetic order is undecided, since the lowest states are too close to rank with confidence.", "A distortion to a lower symmetry shifts atoms by up to 0.02 Å, which is averaged out in the structure that is given."], "on_the_method": {"known_error": "We have no test on magnets or on bands as narrow as its electrons' and holes', whose masses depend strongly on the functional, and whose real carriers often hop as small polarons."}}, "run_times": {"this_property": ["r²SCAN single point with band energies, 4 runs (10 atoms, 6×6×6 k-mesh, spin-polarised): from 17 s (bands at 40 k-points) to 52 s (bands at 320 k-points) on 16 vCPUs, summing to 2.1 min.", "BoltzTraP2, band interpolation and Boltzmann transport (10 atoms, 4 bands, 32 irreducible k-points): 4 s on 4 vCPUs (AMD EPYC).", "Together these used 34 vCPU-minutes."]}}